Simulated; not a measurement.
{"series": "On BaF₂(111), one Ba atom takes one Cl after another", "what_changes": "their number", "about": "These values are gathered from the members' own records, and the series may have further members that aren't given here. A pair of members is compared in the methods that have both. The methods disagree on it if two put it in opposite orders, each by more than any stated margin, and it's otherwise too close to tell if one is within that margin. Signs are counted likewise. A percentage is null where the mean size is within the margin. Agreement between methods doesn't show that they're right.", "quantities": [{"quantity": "the energy to take up the last ligand from its acid, in eV", "methods_and_checks": ["A model of a step in thermal atomic layer etching. Materials and reagents are varied systematically, so this pair needn't be a known or workable etch. Each value is the energy of its equation's right side less the left, so a large positive one is a very unfavourable step. What isn't in square brackets is a gas. Each gas is the one written molecule, though some would condense or form dimers, as those of Al and Ga do strongly. Plane-wave PAW DFT, with no zero-point terms. Learned potentials proposed the structures, r²SCAN+rVV10 converged them, and any other method is a single point on those. RPBE has no dispersion term, so can put a state that dispersion binds, as it does a large adsorbed molecule, far too high. This sort missed our check against the temperatures at which chlorosilanes and TiCl₄ begin to etch fluoride powders, which tests only an order. Over 17 cases, the energy of an atom's whole removal from one flat face in r²SCAN+rVV10 put 28 of 38 like pairs (74%) in the measured order, where the mark was 75% and chance gives 50%. Those cases rest on seven slabs, and no other ligand or sort of surface was tested. With two or more ligands on the atom, one search alone can miss a far lower form. "], "members": [{"member": "1", "note": "[surface] + HCl → [Ba with 1 Cl] + HF.", "r²SCAN+rVV10": -0.29, "HSE06-D3(BJ)": -0.45, "rev-vdW-DF2": -0.22, "RPBE": -0.12, "ωB97M-V": -0.33}, {"member": "2", "note": "[Ba with 1 Cl] + HCl → [Ba with 2 Cl] + HF.", "r²SCAN+rVV10": -0.19, "HSE06-D3(BJ)": -0.35, "rev-vdW-DF2": -0.13, "RPBE": -0.04, "ωB97M-V": -0.23}], "agreement": {"margin": 0.03, "all methods but RPBE": {"on_each_member's_sign": {"agree": 2, "disagree": 0}, "on_each_pair's_order": {"agree": 1, "disagree": 0}}, "all methods": {"on_each_member's_sign": {"agree": 2, "disagree": 0}, "on_each_pair's_order": {"agree": 1, "disagree": 0}}, "HSE06-D3(BJ) against r²SCAN+rVV10": {"on_each_member's_sign": {"agree": 2, "disagree": 0}, "on_each_pair's_order": {"agree": 1, "disagree": 0}, "mean_difference": -0.16, "mean_absolute_difference_as_percent_of_the_mean_size": 66.7, "mean_absolute_difference_in_changes_between_members_as_percent_of_their_mean_size": 0.0}, "rev-vdW-DF2 against r²SCAN+rVV10": {"on_each_member's_sign": {"agree": 2, "disagree": 0}, "on_each_pair's_order": {"agree": 1, "disagree": 0}, "mean_difference": 0.065, "mean_absolute_difference_as_percent_of_the_mean_size": 27.1, "mean_absolute_difference_in_changes_between_members_as_percent_of_their_mean_size": 10.0}, "ωB97M-V against r²SCAN+rVV10": {"on_each_member's_sign": {"agree": 2, "disagree": 0}, "on_each_pair's_order": {"agree": 1, "disagree": 0}, "mean_difference": -0.04, "mean_absolute_difference_as_percent_of_the_mean_size": 16.7, "mean_absolute_difference_in_changes_between_members_as_percent_of_their_mean_size": 0.0}, "RPBE against r²SCAN+rVV10": {"on_each_member's_sign": {"agree": 2, "disagree": 0}, "on_each_pair's_order": {"agree": 1, "disagree": 0}, "mean_difference": 0.16, "mean_absolute_difference_as_percent_of_the_mean_size": 66.7, "mean_absolute_difference_in_changes_between_members_as_percent_of_their_mean_size": 20.0}}}, {"quantity": "the energy for the atom to leave with its ligands, in eV", "methods_and_checks": ["A model of a step in thermal atomic layer etching. Materials and reagents are varied systematically, so this pair needn't be a known or workable etch. Each value is the energy of its equation's right side less the left, so a large positive one is a very unfavourable step. What isn't in square brackets is a gas. Each gas is the one written molecule, though some would condense or form dimers, as those of Al and Ga do strongly. Plane-wave PAW DFT, with no zero-point terms. Learned potentials proposed the structures, r²SCAN+rVV10 converged them, and any other method is a single point on those. RPBE has no dispersion term, so can put a state that dispersion binds, as it does a large adsorbed molecule, far too high. This sort missed our check against the temperatures at which chlorosilanes and TiCl₄ begin to etch fluoride powders, which tests only an order. Over 17 cases, the energy of an atom's whole removal from one flat face in r²SCAN+rVV10 put 28 of 38 like pairs (74%) in the measured order, where the mark was 75% and chance gives 50%. Those cases rest on seven slabs, and no other ligand or sort of surface was tested. With two or more ligands on the atom, one search alone can miss a far lower form. "], "members": [{"member": "1", "note": "[Ba with 1 Cl] → [vacancy] + BaFCl.", "r²SCAN+rVV10": 5.99, "HSE06-D3(BJ)": 5.97, "rev-vdW-DF2": 5.52, "RPBE": 4.2, "ωB97M-V": 6.19}, {"member": "2", "note": "[Ba with 2 Cl] → [vacancy] + BaCl₂.", "r²SCAN+rVV10": 5.98, "HSE06-D3(BJ)": 6.05, "rev-vdW-DF2": 5.54, "RPBE": 4.11, "ωB97M-V": 6.2}], "agreement": {"margin": 0.03, "all methods but RPBE": {"on_each_member's_sign": {"agree": 2, "disagree": 0}, "on_each_pair's_order": {"agree": 0, "disagree": 0, "too_close_to_tell": 1}}, "all methods": {"on_each_member's_sign": {"agree": 2, "disagree": 0}, "on_each_pair's_order": {"agree": 0, "disagree": 1}}, "HSE06-D3(BJ) against r²SCAN+rVV10": {"on_each_member's_sign": {"agree": 2, "disagree": 0}, "on_each_pair's_order": {"agree": 0, "disagree": 0, "too_close_to_tell": 1}, "mean_difference": 0.025, "mean_absolute_difference_as_percent_of_the_mean_size": 0.8, "mean_absolute_difference_in_changes_between_members_as_percent_of_their_mean_size": null}, "rev-vdW-DF2 against r²SCAN+rVV10": {"on_each_member's_sign": {"agree": 2, "disagree": 0}, "on_each_pair's_order": {"agree": 0, "disagree": 0, "too_close_to_tell": 1}, "mean_difference": -0.455, "mean_absolute_difference_as_percent_of_the_mean_size": 7.6, "mean_absolute_difference_in_changes_between_members_as_percent_of_their_mean_size": null}, "ωB97M-V against r²SCAN+rVV10": {"on_each_member's_sign": {"agree": 2, "disagree": 0}, "on_each_pair's_order": {"agree": 0, "disagree": 0, "too_close_to_tell": 1}, "mean_difference": 0.21, "mean_absolute_difference_as_percent_of_the_mean_size": 3.5, "mean_absolute_difference_in_changes_between_members_as_percent_of_their_mean_size": null}, "RPBE against r²SCAN+rVV10": {"on_each_member's_sign": {"agree": 2, "disagree": 0}, "on_each_pair's_order": {"agree": 0, "disagree": 0, "too_close_to_tell": 1}, "mean_difference": -1.83, "mean_absolute_difference_as_percent_of_the_mean_size": 30.6, "mean_absolute_difference_in_changes_between_members_as_percent_of_their_mean_size": null}}}, {"quantity": "the energy of the whole removal from this site, in eV", "methods_and_checks": ["A model of a step in thermal atomic layer etching. Materials and reagents are varied systematically, so this pair needn't be a known or workable etch. Each value is the energy of its equation's right side less the left, so a large positive one is a very unfavourable step. What isn't in square brackets is a gas. Each gas is the one written molecule, though some would condense or form dimers, as those of Al and Ga do strongly. Plane-wave PAW DFT, with no zero-point terms. Learned potentials proposed the structures, r²SCAN+rVV10 converged them, and any other method is a single point on those. RPBE has no dispersion term, so can put a state that dispersion binds, as it does a large adsorbed molecule, far too high. This sort missed our check against the temperatures at which chlorosilanes and TiCl₄ begin to etch fluoride powders, which tests only an order. Over 17 cases, the energy of an atom's whole removal from one flat face in r²SCAN+rVV10 put 28 of 38 like pairs (74%) in the measured order, where the mark was 75% and chance gives 50%. Those cases rest on seven slabs, and no other ligand or sort of surface was tested. With two or more ligands on the atom, one search alone can miss a far lower form. "], "members": [{"member": "1", "note": "[surface] + HCl → [vacancy] + BaFCl + HF.", "r²SCAN+rVV10": 5.7, "HSE06-D3(BJ)": 5.52, "rev-vdW-DF2": 5.3, "RPBE": 4.08, "ωB97M-V": 5.87}, {"member": "2", "note": "[surface] + 2 HCl → [vacancy] + BaCl₂ + 2 HF.", "r²SCAN+rVV10": 5.5, "HSE06-D3(BJ)": 5.26, "rev-vdW-DF2": 5.19, "RPBE": 3.95, "ωB97M-V": 5.64}], "agreement": {"margin": 0.03, "all methods but RPBE": {"on_each_member's_sign": {"agree": 2, "disagree": 0}, "on_each_pair's_order": {"agree": 1, "disagree": 0}}, "all methods": {"on_each_member's_sign": {"agree": 2, "disagree": 0}, "on_each_pair's_order": {"agree": 1, "disagree": 0}}, "HSE06-D3(BJ) against r²SCAN+rVV10": {"on_each_member's_sign": {"agree": 2, "disagree": 0}, "on_each_pair's_order": {"agree": 1, "disagree": 0}, "mean_difference": -0.21, "mean_absolute_difference_as_percent_of_the_mean_size": 3.8, "mean_absolute_difference_in_changes_between_members_as_percent_of_their_mean_size": 30.0}, "rev-vdW-DF2 against r²SCAN+rVV10": {"on_each_member's_sign": {"agree": 2, "disagree": 0}, "on_each_pair's_order": {"agree": 1, "disagree": 0}, "mean_difference": -0.355, "mean_absolute_difference_as_percent_of_the_mean_size": 6.3, "mean_absolute_difference_in_changes_between_members_as_percent_of_their_mean_size": 45.0}, "ωB97M-V against r²SCAN+rVV10": {"on_each_member's_sign": {"agree": 2, "disagree": 0}, "on_each_pair's_order": {"agree": 1, "disagree": 0}, "mean_difference": 0.155, "mean_absolute_difference_as_percent_of_the_mean_size": 2.8, "mean_absolute_difference_in_changes_between_members_as_percent_of_their_mean_size": 15.0}, "RPBE against r²SCAN+rVV10": {"on_each_member's_sign": {"agree": 2, "disagree": 0}, "on_each_pair's_order": {"agree": 1, "disagree": 0}, "mean_difference": -1.58, "mean_absolute_difference_as_percent_of_the_mean_size": 28.3, "mean_absolute_difference_in_changes_between_members_as_percent_of_their_mean_size": 35.0}}}, {"quantity": "the energy of the whole removal from the bulk crystal, in eV", "methods_and_checks": ["A model of a step in thermal atomic layer etching. Materials and reagents are varied systematically, so this pair needn't be a known or workable etch. Each value is the energy of its equation's right side less the left, so a large positive one is a very unfavourable step. What isn't in square brackets is a gas. Each gas is the one written molecule, though some would condense or form dimers, as those of Al and Ga do strongly. Plane-wave PAW DFT, with no zero-point terms. Learned potentials proposed the structures, r²SCAN+rVV10 converged them, and any other method is a single point on those. RPBE has no dispersion term, so can put a state that dispersion binds, as it does a large adsorbed molecule, far too high. This sort missed our check against the temperatures at which chlorosilanes and TiCl₄ begin to etch fluoride powders, which tests only an order. Over 17 cases, the energy of an atom's whole removal from one flat face in r²SCAN+rVV10 put 28 of 38 like pairs (74%) in the measured order, where the mark was 75% and chance gives 50%. Those cases rest on seven slabs, and no other ligand or sort of surface was tested. With two or more ligands on the atom, one search alone can miss a far lower form. "], "members": [{"member": "1", "note": "[Ba's share of the crystal] + HCl → BaFCl + HF.", "r²SCAN+rVV10": 3.76, "HSE06-D3(BJ)": 3.67, "rev-vdW-DF2": 3.49, "RPBE": 2.57, "ωB97M-V": 3.82}, {"member": "2", "note": "[Ba's share of the crystal] + 2 HCl → BaCl₂ + 2 HF.", "r²SCAN+rVV10": 3.56, "HSE06-D3(BJ)": 3.41, "rev-vdW-DF2": 3.38, "RPBE": 2.44, "ωB97M-V": 3.6}], "agreement": {"margin": 0.03, "all methods but RPBE": {"on_each_member's_sign": {"agree": 2, "disagree": 0}, "on_each_pair's_order": {"agree": 1, "disagree": 0}}, "all methods": {"on_each_member's_sign": {"agree": 2, "disagree": 0}, "on_each_pair's_order": {"agree": 1, "disagree": 0}}, "HSE06-D3(BJ) against r²SCAN+rVV10": {"on_each_member's_sign": {"agree": 2, "disagree": 0}, "on_each_pair's_order": {"agree": 1, "disagree": 0}, "mean_difference": -0.12, "mean_absolute_difference_as_percent_of_the_mean_size": 3.3, "mean_absolute_difference_in_changes_between_members_as_percent_of_their_mean_size": 30.0}, "rev-vdW-DF2 against r²SCAN+rVV10": {"on_each_member's_sign": {"agree": 2, "disagree": 0}, "on_each_pair's_order": {"agree": 1, "disagree": 0}, "mean_difference": -0.225, "mean_absolute_difference_as_percent_of_the_mean_size": 6.1, "mean_absolute_difference_in_changes_between_members_as_percent_of_their_mean_size": 45.0}, "ωB97M-V against r²SCAN+rVV10": {"on_each_member's_sign": {"agree": 2, "disagree": 0}, "on_each_pair's_order": {"agree": 1, "disagree": 0}, "mean_difference": 0.05, "mean_absolute_difference_as_percent_of_the_mean_size": 1.4, "mean_absolute_difference_in_changes_between_members_as_percent_of_their_mean_size": 10.0}, "RPBE against r²SCAN+rVV10": {"on_each_member's_sign": {"agree": 2, "disagree": 0}, "on_each_pair's_order": {"agree": 1, "disagree": 0}, "mean_difference": -1.16, "mean_absolute_difference_as_percent_of_the_mean_size": 31.6, "mean_absolute_difference_in_changes_between_members_as_percent_of_their_mean_size": 35.0}}}, {"quantity": "the energy to take up the last ligand from another reagent, in eV", "methods_and_checks": ["A model of a step in thermal atomic layer etching. Materials and reagents are varied systematically, so this pair needn't be a known or workable etch. Each value is the energy of its equation's right side less the left, so a large positive one is a very unfavourable step. What isn't in square brackets is a gas. Each gas is the one written molecule, though some would condense or form dimers, as those of Al and Ga do strongly. Plane-wave PAW DFT, with no zero-point terms. Learned potentials proposed the structures, r²SCAN+rVV10 converged them, and any other method is a single point on those. RPBE has no dispersion term, so can put a state that dispersion binds, as it does a large adsorbed molecule, far too high. This sort missed our check against the temperatures at which chlorosilanes and TiCl₄ begin to etch fluoride powders, which tests only an order. Over 17 cases, the energy of an atom's whole removal from one flat face in r²SCAN+rVV10 put 28 of 38 like pairs (74%) in the measured order, where the mark was 75% and chance gives 50%. Those cases rest on seven slabs, and no other ligand or sort of surface was tested. With two or more ligands on the atom, one search alone can miss a far lower form. "], "members": [{"member": "1", "note": "[surface] + SiCl₄ → [Ba with 1 Cl] + SiFCl₃.", "r²SCAN+rVV10": -0.83, "HSE06-D3(BJ)": -0.88, "rev-vdW-DF2": -0.7, "RPBE": -0.59, "ωB97M-V": -0.85}, {"member": "2", "note": "[Ba with 1 Cl] + SiCl₄ → [Ba with 2 Cl] + SiFCl₃.", "r²SCAN+rVV10": -0.73, "HSE06-D3(BJ)": -0.78, "rev-vdW-DF2": -0.61, "RPBE": -0.5, "ωB97M-V": -0.75}], "agreement": {"margin": 0.03, "all methods but RPBE": {"on_each_member's_sign": {"agree": 2, "disagree": 0}, "on_each_pair's_order": {"agree": 1, "disagree": 0}}, "all methods": {"on_each_member's_sign": {"agree": 2, "disagree": 0}, "on_each_pair's_order": {"agree": 1, "disagree": 0}}, "HSE06-D3(BJ) against r²SCAN+rVV10": {"on_each_member's_sign": {"agree": 2, "disagree": 0}, "on_each_pair's_order": {"agree": 1, "disagree": 0}, "mean_difference": -0.05, "mean_absolute_difference_as_percent_of_the_mean_size": 6.4, "mean_absolute_difference_in_changes_between_members_as_percent_of_their_mean_size": 0.0}, "rev-vdW-DF2 against r²SCAN+rVV10": {"on_each_member's_sign": {"agree": 2, "disagree": 0}, "on_each_pair's_order": {"agree": 1, "disagree": 0}, "mean_difference": 0.125, "mean_absolute_difference_as_percent_of_the_mean_size": 16.0, "mean_absolute_difference_in_changes_between_members_as_percent_of_their_mean_size": 10.0}, "ωB97M-V against r²SCAN+rVV10": {"on_each_member's_sign": {"agree": 2, "disagree": 0}, "on_each_pair's_order": {"agree": 1, "disagree": 0}, "mean_difference": -0.02, "mean_absolute_difference_as_percent_of_the_mean_size": 2.6, "mean_absolute_difference_in_changes_between_members_as_percent_of_their_mean_size": 0.0}, "RPBE against r²SCAN+rVV10": {"on_each_member's_sign": {"agree": 2, "disagree": 0}, "on_each_pair's_order": {"agree": 1, "disagree": 0}, "mean_difference": 0.235, "mean_absolute_difference_as_percent_of_the_mean_size": 30.1, "mean_absolute_difference_in_changes_between_members_as_percent_of_their_mean_size": 10.0}}}, {"quantity": "the energy of the whole removal from this site by that reagent, in eV", "methods_and_checks": ["A model of a step in thermal atomic layer etching. Materials and reagents are varied systematically, so this pair needn't be a known or workable etch. Each value is the energy of its equation's right side less the left, so a large positive one is a very unfavourable step. What isn't in square brackets is a gas. Each gas is the one written molecule, though some would condense or form dimers, as those of Al and Ga do strongly. Plane-wave PAW DFT, with no zero-point terms. Learned potentials proposed the structures, r²SCAN+rVV10 converged them, and any other method is a single point on those. RPBE has no dispersion term, so can put a state that dispersion binds, as it does a large adsorbed molecule, far too high. This sort missed our check against the temperatures at which chlorosilanes and TiCl₄ begin to etch fluoride powders, which tests only an order. Over 17 cases, the energy of an atom's whole removal from one flat face in r²SCAN+rVV10 put 28 of 38 like pairs (74%) in the measured order, where the mark was 75% and chance gives 50%. Those cases rest on seven slabs, and no other ligand or sort of surface was tested. With two or more ligands on the atom, one search alone can miss a far lower form. "], "members": [{"member": "1", "note": "[surface] + SiCl₄ → [vacancy] + BaFCl + SiFCl₃.", "r²SCAN+rVV10": 5.16, "HSE06-D3(BJ)": 5.09, "rev-vdW-DF2": 4.82, "RPBE": 3.62, "ωB97M-V": 5.35}, {"member": "2", "note": "[surface] + 2 SiCl₄ → [vacancy] + BaCl₂ + 2 SiFCl₃.", "r²SCAN+rVV10": 4.42, "HSE06-D3(BJ)": 4.39, "rev-vdW-DF2": 4.23, "RPBE": 3.03, "ωB97M-V": 4.6}], "agreement": {"margin": 0.03, "all methods but RPBE": {"on_each_member's_sign": {"agree": 2, "disagree": 0}, "on_each_pair's_order": {"agree": 1, "disagree": 0}}, "all methods": {"on_each_member's_sign": {"agree": 2, "disagree": 0}, "on_each_pair's_order": {"agree": 1, "disagree": 0}}, "HSE06-D3(BJ) against r²SCAN+rVV10": {"on_each_member's_sign": {"agree": 2, "disagree": 0}, "on_each_pair's_order": {"agree": 1, "disagree": 0}, "mean_difference": -0.05, "mean_absolute_difference_as_percent_of_the_mean_size": 1.0, "mean_absolute_difference_in_changes_between_members_as_percent_of_their_mean_size": 5.4}, "rev-vdW-DF2 against r²SCAN+rVV10": {"on_each_member's_sign": {"agree": 2, "disagree": 0}, "on_each_pair's_order": {"agree": 1, "disagree": 0}, "mean_difference": -0.265, "mean_absolute_difference_as_percent_of_the_mean_size": 5.5, "mean_absolute_difference_in_changes_between_members_as_percent_of_their_mean_size": 20.3}, "ωB97M-V against r²SCAN+rVV10": {"on_each_member's_sign": {"agree": 2, "disagree": 0}, "on_each_pair's_order": {"agree": 1, "disagree": 0}, "mean_difference": 0.185, "mean_absolute_difference_as_percent_of_the_mean_size": 3.9, "mean_absolute_difference_in_changes_between_members_as_percent_of_their_mean_size": 1.4}, "RPBE against r²SCAN+rVV10": {"on_each_member's_sign": {"agree": 2, "disagree": 0}, "on_each_pair's_order": {"agree": 1, "disagree": 0}, "mean_difference": -1.47, "mean_absolute_difference_as_percent_of_the_mean_size": 30.6, "mean_absolute_difference_in_changes_between_members_as_percent_of_their_mean_size": 20.3}}}]}